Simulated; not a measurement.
{"formula": "LiCdMnCl6", "space_group": "P4_2nm", "property": "Bader charges", "method": {"name": "r²SCAN+U (U = 1.7 eV on Mn), with Bader's analysis of the density", "program": "our DFT code", "known_error": "In our tests on over 100 crystals, our DFT code's and VASP's mean charges of an element differed by 0.01 e in the median, and by about 0.3 e at most, in perchlorates, where our DFT code's match a calculation with all the electrons."}, "notes": ["Sites are numbered by element in the order of the structure's list, and are given only where an element's atoms differ by 0.05 e or more.", "A Bader charge is not an oxidation state: in a salt it's usually smaller, and in an alloy it also counts how the atoms share the space.", "Our own script averages the atoms' charges, and gives any maximum of the density on a bond between two like atoms of a non-metal or metalloid to those atoms.", "The remaining notes are on the crystal's structure and ground state.", "In our tests on five chlorides and bromides, the gap in r²SCAN with a U was up to 1.5 eV too narrow.", "r²SCAN+U can choose the wrong magnetic order, or give one to a crystal that really has none."], "caution": "The crystal's structure or ground state is in some doubt; see the notes after the results.", "values": {"mean_charges_e": {"Li": 0.92, "Cd": 1.24, "Mn": 1.63, "Cl": -0.63}, "charges_of_unlike_sites_e": {"Cl1": -0.61, "Cl2": -0.58, "Cl3": -0.7}, "mean_basin_volumes_Å3": {"Li": 3.7, "Cd": 16.3, "Mn": 9.7, "Cl": 30.0}}, "structure": {"cell": {"a": 6.218, "c": 10.839}, "sites": [["Li", "2a", 0, 0, 0], ["Cd", "2a", 0, 0, 0.3191], ["Mn", "2a", 0, 0, 0.6646], ["Cl", "4c", 0.1805, 0.1805, 0.8203], ["Cl", "4c", 0.1838, 0.1838, 0.5093], ["Cl", "4c", 0.202, 0.202, 0.1548]], "relaxed_in": "r²SCAN+U (U = 1.7 eV on Mn)", "starting_structure": "a calculated one from the Alexandria database"}, "ground_state": {"method": "r²SCAN+U", "program": "our DFT code", "energy_above_hull_meV_per_atom": 42, "magnetic_order": "antiferromagnetic", "kind_of_order_is_decided_in_this_method": false}, "notes_on_the_results": {"notes": ["The remaining notes are on the crystal's structure and ground state.", "The magnetic order is undecided, since the lowest states are too close to rank with confidence.", "The gap depends on the order: in r²SCAN+U and on the same k-points, another state, with a net moment of 4.0 μB per formula unit, has a gap that is 0.17 eV narrower."]}, "run_times": {"this_property": ["Our DFT code, r²SCAN+U single point with Bader charges (36 atoms, 64 k-points, spin-polarised): 2.0 min on 16 vCPUs (Intel Xeon)."]}}